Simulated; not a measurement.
{"what": "The least recoil energy that knocks H off a surface, as in sputtering and in the ion step of plasma atomic layer etching", "surface": "α-cristobalite SiO₂(101) with 4.9 single silanols per nm², then modified (added HCl: 6 in the cell, or 3.7 per nm²)", "kick": "It's given to the H atom, and not to the ligands that hang on it, along the outward normal.", "series": "Other records change the material, its ending, the modifier, its coverage, the kicked atoms or the angle.", "method": "Born–Oppenheimer molecular dynamics in plane-wave PAW DFT, with r²SCAN in VASP, a cutoff of 400 eV and no dipole correction. It has Γ alone, Gaussian smearing of 0.08 eV, whose free energy it follows, and the PAW files Cl, H, O and Si.", "search": "The kicked atoms are given one common velocity, and the rest start still, at 0 K. Velocity Verlet moves them on VASP's forces, with no thermostat and a time step that keeps each move under about 0.1 Å. As bonds stretch, the electrons are solved again from spin-polarised starts, and a lower state is taken. A trial near the threshold then goes back to about where that state became the lower. The energy that it still gains is added to the outward motion of the kicked atoms and their ligands. A trial ends once the leading atom has turned back, or has come clear, with whatever it carries, by 2.5 Å more than the covalent radii's sum and at least 4 Å, or by 0.8 Å less once it's over the whole slab and pulled by under 0.2 eV/Å. One that does neither in 1.6 ps or 700 steps, or that nears the slab's next image, counts as not leaving. One that is clear counts as leaving if it has energy to spare. That is its kinetic energy along the normal, less the binding that remains and the numerical drift of the total energy, of which a hot molecule, or one with atoms that weren't kicked, is charged only its rise's share. The binding comes from the slab and the fragment calculated apart, each neutral and as it stands. Kicks are tried until one that takes it off and one that doesn't lie within 6%. That assumes that a stronger kick never does less, which can fail where the atom runs into others or can take them with it. Where that seemed likely, a weaker kick was tried too.", "limits": "This is one site and one direction, and counts only the first flight. What leaves is taken to be neutral, and the electrons stay in their lowest state that was found. Their total spin is free to change, which a real flight may be too quick for, and would then cost more. There are no vibrations, which would spread the threshold, and no spin–orbit coupling, which would lower it for a heavy open-shell atom. It isn't the ion energy at which sputtering begins, since an ion passes on only part of its energy, and that has to be turned outwards.", "check_against_measurements": "Three thresholds in r²SCAN were checked against electron-beam damage. A threshold's largest part is the energy to free an atom, which was checked by 24 elements' cohesive energies, without zero-point or spin–orbit terms. In r²SCAN those are a mean of 0.36 eV (6%) off, and the differences between elements 0.51 eV (25%), of which 94% have the right sign. The three thresholds meet the marks that were set beforehand, and those differences miss theirs, of 20%. Neither check has a surface of this sort, so it's unchecked.", "slab": "Cl₆H₂₂O₆₄Si₃₂, over 163 Å². The slab was cut from the bulk crystal, with two sheets of tetrahedra. Its lowest layers are held at the bulk's places, and their cut bonds are capped with H. Its top was annealed with the learned potential PET-MAD-S 1.6, and r²SCAN+rVV10 then chose among several forms. The modified layer is the lowest, in r²SCAN+rVV10 in our DFT code, of those that learned potentials proposed after 11,211 trial structures. A plasma leaves a layer that is less ordered, and often thicker. Its lattice is r²SCAN+rVV10's, from our DFT code. Its free atoms were relaxed in r²SCAN in VASP, to a largest force of 0.04 eV/Å.", "threshold_in_r²SCAN": {"eV": 5.96, "between_eV": [5.799, 6.118], "found": "as the middle of those two kicks, to within 2.7%", "the_H_leaves_just_above_it_as": "H", "ratio_to_the_frozen_removal_energy": 1.35}, "the_kicked_atoms": {"about": "In r²SCAN, before the kick. Bonds are judged by distance, up to 1.25 times the covalent radii's sum, but none is counted between a compound's cations, and only one for an H on a non-metal. Bader's charges scatter by about 0.1 e between like atoms.", "kicked_mass_Da": 1.0, "depth_of_the_H_under_the_highest_atom_Å": 0.4, "bonds_to_the_rest_Å": {"H–Cl": [1.37]}, "Bader_charges_e": {"the_kicked_H": 0.41, "mean_of_the_atoms_that_hold_it": {"Cl": -0.48}}, "the_slab's_gap_on_these_k_points_eV": 5.5}, "frozen_removal_energy": {"about": "The energy to take the kicked atoms far away with every atom frozen, theirs and the slab's, as single points on the r²SCAN structure. The slab and the free atoms are each neutral, and each the lowest that a few starting spins led to. The other methods start from r²SCAN's electronic states, and only rVV10 has long-range dispersion. Nothing relaxes, so it's more than a desorption energy.", "eV": {"r²SCAN": 4.41, "r²SCAN+rVV10": 4.42, "PBEsol": 4.58, "RPBE": 4.14, "HSE06": 4.49}, "the_methods": "agree that it costs energy", "spread_eV": 0.43, "spread_%_of_r²SCAN's": 9.9, "moments_in_r²SCAN_μB": {"free H": 1, "the slab that is left": 1.0}}, "trials_in_r²SCAN": [{"kick_eV": 5.799, "outcome": "the H turned back", "after_fs": 41, "steps_calculated": 94, "highest_rise_of_its_centre_with_any_ligands_still_near_it_Å": 1.43, "gained_by_changes_of_spin_state_eV": 0.01, "drift_of_the_total_energy_%_of_the_kick": 1.0}, {"kick_eV": 6.118, "outcome": "H leaves", "after_fs": 22, "steps_calculated": 67, "highest_rise_of_its_centre_with_any_ligands_still_near_it_Å": 0.22, "kinetic_energy_along_the_normal_eV": 0.16, "binding_that_remains_eV": 0.05, "spare_eV": 0.07, "gained_by_changes_of_spin_state_eV": 0.03, "drift_of_the_total_energy_%_of_the_kick": 0.7}, {"kick_eV": 6.468, "outcome": "H leaves", "after_fs": 18, "steps_calculated": 61, "highest_rise_of_its_centre_with_any_ligands_still_near_it_Å": 0.18, "kinetic_energy_along_the_normal_eV": 0.76, "binding_that_remains_eV": 0.03, "spare_eV": 0.69, "gained_by_changes_of_spin_state_eV": 0.05, "drift_of_the_total_energy_%_of_the_kick": 0.6}], "the_slowest_flight_that_left": {"about": "In r²SCAN, after the kick of 6.118 eV. The rise, the kinetic energy and the pull are along the normal, for the centre of mass of the kicked atoms with any ligands that hung on them, less any that have broken away. Their moment is that within the PAW spheres, which hold only part of it.", "columns": ["fs", "rise_Å", "kinetic_energy_eV", "the_cell's_potential_energy_eV", "pull_back_eV_per_Å", "moment_μB"], "rows": [], "hardest_pull_eV_per_Å": 0.3, "at_a_rise_of_Å": 0.22, "as_H_comes_clear": {"angle_from_the_normal_deg": 71, "kinetic_energy_of_its_sideways_motion_eV": 1.41, "kinetic_energy_of_the_slab_eV": 0.2, "largest_move_of_an_atom_of_the_slab_Å": 0.14}}, "least_energy_of_a_particle_that_could_give_the_kick": {"about": "By the kinematics of one elastic head-on collision, from the r²SCAN threshold. They hold only for one direct hit from behind the atom, as by an electron that has crossed a thin foil, and aren't thresholds for a plasma's ions.", "an_ion_eV": {"He": 9.27, "Ne": 32.9, "Ar": 62.1, "Kr": 127.0, "Xe": 197.0}, "an_electron_keV": 2.73}, "tests_of_the_method": {"The frozen removal energy in r²SCAN on a shifted 2×2 mesh": {"eV": 4.41, "difference_eV": 0.0, "difference_%": 0.0}}, "structure": {"about": "In Å, with atoms counted from 0.", "cell": [[12.857, 0.0, 0.0], [-2.052, 12.692, 0.0], [0.0, 0.0, 24.4]], "symbols": ["O", "O", "O", "O", "Si", "Si", "Si", "Si", "O", "O", "O", "O", "Si", "Si", "Si", "Si", "O", "O", "O", "O", "O", "O", "O", "O", "Si", "Si", "Si", "Si", "O", "O", "O", "O", "H", "H", "H", "H", "H", "H", "H", "H", "Si", "Si", "O", "O", "O", "O", "O", "O", "O", "O", "Si", "Si", "O", "O", "Si", "Si", "O", "O", "O", "O", "Si", "Si", "O", "O", "Si", "Si", "O", "O", "O", "O", "H", "H", "H", "Si", "Si", "O", "O", "O", "O", "O", "O", "O", "Si", "O", "Si", "Si", "O", "O", "O", "Si", "Si", "O", "O", "O", "Cl", "H", "Cl", "H", "H", "H", "Cl", "O", "O", "H", "Cl", "H", "Cl", "O", "Si", "O", "O", "Si", "O", "O", "Si", "O", "O", "O", "H", "H", "Cl", "H", "H", "H"], "positions": [[7.535, 10.621, 3.332], [5.86, 1.102, 3.332], [11.262, 7.448, 3.332], [2.133, 4.275, 3.332], [8.264, 12.061, 3.355], [6.589, 2.542, 3.355], [-0.866, 8.888, 3.355], [2.862, 5.715, 3.355], [9.266, 0.518, 3.774], [5.539, 3.691, 3.774], [10.942, 10.037, 3.774], [1.812, 6.864, 3.774], [3.929, 9.813, 3.843], [2.254, 0.294, 3.843], [7.656, 6.64, 3.843], [11.383, 3.467, 3.843], [5.402, 9.162, 3.898], [1.675, 12.335, 3.898], [9.129, 5.989, 3.898], [0.0, 2.816, 3.898], [4.058, 11.358, 4.29], [2.383, 1.84, 4.29], [7.785, 8.186, 4.29], [11.512, 5.013, 4.29], [6.907, 9.536, 4.345], [5.232, 0.017, 4.345], [10.634, 6.363, 4.345], [1.505, 3.19, 4.345], [9.48, 12.096, 4.414], [7.806, 2.577, 4.414], [0.351, 8.923, 4.414], [4.078, 5.75, 4.414], [8.755, 12.333, 2.0], [7.08, 2.814, 2.0], [-0.375, 9.16, 2.0], [3.353, 5.987, 2.0], [3.405, 9.703, 2.474], [1.73, 0.184, 2.474], [7.132, 6.53, 2.474], [10.859, 3.357, 2.474], [9.103, 1.719, 4.843], [5.377, 4.889, 4.851], [2.953, 9.022, 4.864], [-0.778, 12.197, 4.865], [6.889, 10.117, 5.852], [5.264, 0.65, 5.843], [8.911, 1.118, 6.326], [5.21, 4.281, 6.34], [5.789, 8.453, 7.607], [2.033, 11.643, 7.389], [6.491, 9.886, 7.394], [4.812, 0.388, 7.374], [5.453, 11.022, 7.869], [3.767, 1.503, 7.888], [9.608, 1.259, 7.779], [5.887, 4.408, 7.807], [11.072, 0.579, 7.748], [7.362, 3.754, 7.806], [2.368, 9.188, 8.151], [-1.424, 12.308, 8.167], [5.067, 7.251, 8.389], [1.42, 10.48, 8.306], [7.81, 10.002, 8.311], [6.066, 0.418, 8.392], [5.307, 12.275, 8.874], [3.612, 2.773, 8.878], [8.662, 0.523, 8.847], [4.971, 3.628, 8.874], [4.88, 7.656, 9.963], [5.155, 11.685, 10.392], [5.848, 10.335, 10.827], [7.515, 12.798, 12.075], [5.61, 8.665, 10.671], [3.703, -4.623, 4.833], [-0.025, -1.457, 4.845], [-2.449, 2.673, 4.865], [-6.18, 5.85, 4.865], [1.498, 3.775, 5.851], [-0.146, -5.727, 5.87], [3.516, -5.225, 6.312], [-0.188, -2.09, 6.321], [-3.399, 5.268, 7.4], [-0.6, -5.996, 7.407], [-1.631, -4.871, 7.946], [4.219, -5.055, 7.752], [0.515, -1.94, 7.771], [5.672, -5.758, 7.743], [1.997, -2.58, 7.764], [-6.851, 5.953, 8.246], [-4.012, 4.114, 8.335], [-1.756, -3.557, 8.881], [-0.381, -2.726, 8.849], [-6.67, 9.42, 11.111], [-2.089, -3.894, 10.452], [-4.402, 0.8, 12.479], [-3.653, -3.422, 10.886], [-1.839, -0.896, 11.435], [4.26, 7.073, 10.517], [5.395, 12.308, 11.127], [-1.673, -3.238, 11.05], [1.352, 11.054, 10.242], [-1.227, 15.695, 11.166], [3.239, 2.352, 10.409], [4.21, 4.611, 12.126], [5.033, 3.594, 12.522], [1.799, 2.857, 10.927], [2.999, 5.876, 11.407], [0.343, 2.13, 7.58], [1.072, 3.55, 7.387], [0.059, 4.71, 7.853], [-3.078, 2.81, 8.194], [-0.325, 0.897, 8.362], [2.366, 3.642, 8.339], [0.626, -5.995, 8.468], [-0.063, 5.945, 8.886], [3.234, -5.737, 8.812], [-0.455, 1.256, 9.954], [-0.024, 5.402, 10.437], [0.261, 2.26, 10.695], [0.71, 5.826, 10.939], [-4.054, 4.716, 10.261], [3.896, 2.573, 11.117], [-0.911, 0.551, 10.525], [-1.552, 16.603, 10.879]], "held_atoms": [0, 1, 2, 3, 4, 5, 6, 7, 8, 9, 10, 11, 12, 13, 14, 15, 16, 17, 18, 19, 20, 21, 22, 23, 24, 25, 26, 27, 28, 29, 30, 31, 32, 33, 34, 35, 36, 37, 38, 39], "kicked_atoms": [103], "direction_of_the_kick": [0, 0, 1], "moves_of_over_0.2_Å_by_the_end_of_the_trial_at_6.118_eV": {"H 103": [1.54, -2.12, 3.47]}}, "run_times": ["r²SCAN relaxation in VASP (124 atoms): 795 s on 32 vCPUs (AMD EPYC).", "single point in VASP (r²SCAN), 6 runs (123 to 124 atoms): 101 to 1,297 s each on 32 vCPUs (AMD EPYC, Intel Xeon).", "single points of a free atom or molecule in VASP, in several spin states (r²SCAN) (1 atoms): 19 s on 16 vCPUs (Intel Xeon).", "a leg of a r²SCAN trajectory in VASP, 6 runs (124 atoms): 800 to 4,576 s each on 32 vCPUs (AMD EPYC, Intel Xeon).", "single points in VASP (r²SCAN, r²SCAN+rVV10, PBEsol, RPBE), 2 runs (123 to 124 atoms): 263 to 360 s each on 32 vCPUs (AMD EPYC).", "single points of a free atom or molecule in VASP, in several spin states (r²SCAN, r²SCAN+rVV10, PBEsol, RPBE) (1 atoms): 44 s on 16 vCPUs (Intel Xeon).", "r²SCAN single point in VASP, with Bader's charges by critic2 (124 atoms): 150 s on 32 vCPUs (AMD EPYC).", "single points in VASP (r²SCAN, HSE06), 2 runs (123 to 124 atoms): 417 to 1,191 s each on 32 vCPUs (AMD EPYC, Intel Xeon).", "single points of a free atom or molecule in VASP, in several spin states (r²SCAN, HSE06) (1 atoms): 64 s on 16 vCPUs (AMD EPYC)."]}